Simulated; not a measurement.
{"formula": "BaCoRuGe2", "space_group": "I-4m2", "property": "electric field gradients and quadrupole couplings", "method": {"name": "r²SCAN", "program": "dft", "known_error": "In our tests on 74 crystals, none a known magnet or with a U, 83 quadrupole couplings lay typically 10% from the measured ones, but small ones can be far off, and in four salts with nearly degenerate d orbitals Fe's Mössbauer splittings were mostly 1.6 to 3 times too large."}, "notes": ["The gradients are for atoms at rest. Vzz is the tensor's principal value of largest size. A coupling is the size of eQVzz/h, for the isotope's tabulated quadrupole moment Q (Stone, IAEA, INDC(NDS)-0833, 2021).", "The gradients are those of the magnetic state, whose order, uneven filling of the orbitals or slight distortion can give a site a gradient or an asymmetry that the structure's symmetry forbids. Where it makes a site's atoms differ, the largest is given. An NQR line leaves out the hyperfine field of that order, which would split it.", "The remaining notes are on the crystal's structure and ground state.", "r²SCAN puts the magnetic metals Cr, Fe and Co too low in energy beside many of their compounds, so one that has been made can seem unstable, most of all where that element is among its competing phases."], "caution": "Some of these results are doubtful; see the notes after them.", "structure": {"cell": {"a": 4.185, "c": 11.68}, "sites": [["Ba", "2a", 0, 0, 0], ["Co", "2c", 0, 0.5, 0.25], ["Ru", "2d", 0, 0.5, 0.75], ["Ge", "4e", 0, 0, 0.346]], "relaxed_in": "r²SCAN", "starting_structure": "a calculated one from the Alexandria database"}, "values": {"sites": {"Ba": {"Vzz_1e21_V_per_m2": -13.9, "asymmetry": 0.01, "isotope": "137Ba", "quadrupole_coupling_size_MHz": 79.3, "highest_NQR_line_MHz": 39.7}, "Co": {"Vzz_1e21_V_per_m2": -0.83, "asymmetry": 0.28, "Vzz_axis": "along c", "isotope": "59Co", "quadrupole_coupling_size_MHz": 8.47, "highest_NQR_line_MHz": 1.8}, "Ru": {"Vzz_1e21_V_per_m2": 3.07, "asymmetry": 0.09, "isotope": "101Ru", "quadrupole_coupling_size_MHz": 34.2, "highest_NQR_line_MHz": 10.2}, "Ge": {"Vzz_1e21_V_per_m2": 7.92, "asymmetry": 0.74, "isotope": "73Ge", "quadrupole_coupling_size_MHz": 37.6, "highest_NQR_line_MHz": 5.98}}}, "ground_state": {"method": "r²SCAN", "program": "dft", "energy_above_hull_meV_per_atom": 53, "magnetic_order": "antiferromagnetic", "kind_of_order_is_decided_in_this_method": false}, "notes_on_the_results": {"notes": ["By Löwdin's projections, Co's d orbitals hold 7.98 electrons, and dxy + dx²−y² − (dxz + dyz)/2 − dz² is −0.22, with z along the axis of Vzz. These counts move charge from anions to cations, so they compare only between sites with like neighbours, and to about 0.03 electron. A positive imbalance makes Vzz more positive, but uneven p orbitals, which aren't counted, often outweigh it.", "At Ba, Ru and Ge, a coarser mesh of k-points may change the gradient by up to a quarter, or by 0.04 × 10²¹ V/m² where it is small.", "The remaining notes are on the crystal's structure and ground state.", "The magnetic order is undecided, since the lowest states are too close to rank with confidence. Only some starts reach its moments, and DFT often gives such a metal moments that the real one lacks, so this one's may not be real."]}, "run_times": {"this_property": ["r²SCAN single point with electric field gradients, 2 runs (10 atoms, spin-polarised): 1.8 min (972 k-points) and 3.6 min (1,920 k-points) on 16 vCPUs (AMD EPYC).", "r²SCAN single point (10 atoms, 576 k-points, spin-polarised): 77 s on 16 vCPUs (AMD EPYC).", "Together these used 1.8 vCPU-hours."]}}